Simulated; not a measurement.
{"formula": "MgS", "space_group": "R3m", "property": "Raman spectrum", "method": {"name": "harmonic modes at Γ, from force constants, Born charges and Raman tensors by perturbation theory in r²SCAN, with Placzek's formula for a powder's areas at 532 nm and 300 K, off resonance", "program": "The DFT code, with our own scripts for the modes, their symmetries and their areas", "known_error": "In our tests on 40 insulators, half of 110 measured Raman lines were met within 1.4%, and nine in ten within 7%; the line of largest area was the one that is measured strongest in 8 of 10 crystals (whose spectra we took from memory), and no efficiency was set against a measured one."}, "notes": ["Strongest means of largest area. Widths aren't calculated, and a narrow line may stand taller.", "Only a few kinds of bond are examined in naming a mode's motion, so it may also stretch others.", "Stability away from Γ wasn't calculated.", "The remaining notes are on the crystal's structure and ground state.", "The gap in r²SCAN is typically 20 to 30% too narrow, by our tests."], "structure": {"cell": {"a": 4.015, "c": 39.012}, "sites": [["Mg", "3a", 0, 0, 0], ["Mg", "3a", 0, 0, 0.1662], ["Mg", "3a", 0, 0, 0.4164], ["Mg", "3a", 0, 0, 0.5831], ["S", "3a", 0, 0, 0.1033], ["S", "3a", 0, 0, 0.3536], ["S", "3a", 0, 0, 0.5201], ["S", "3a", 0, 0, 0.937]], "relaxed_in": "r²SCAN", "starting_structure": "a calculated one from the Alexandria database"}, "values": {"lines_allowed_by_symmetry": 14, "strongest_line_cm-1": 329, "strongest_line_percent_of_area": 34, "strongest_line_efficiency_1e-9_per_cm_per_sr": 9.9, "total_efficiency_1e-9_per_cm_per_sr": 29, "lines": [{"frequency_cm-1": 67, "symmetry": "E", "area_percent_of_strongest": 1, "kinetic_energy_and_motion": "S 56%, Mg 44%"}, {"frequency_cm-1": 67, "symmetry": "E", "area_percent_of_strongest": 11, "kinetic_energy_and_motion": "S 56%, Mg 44%"}, {"frequency_cm-1": 90, "symmetry": "E", "area_percent_of_strongest": 2, "kinetic_energy_and_motion": "S 55%, Mg 45%"}, {"frequency_cm-1": 170, "symmetry": "A1", "area_percent_of_strongest": 5, "kinetic_energy_and_motion": "S 58%, Mg 42%"}, {"frequency_cm-1": 170, "symmetry": "A1", "area_percent_of_strongest": 2, "kinetic_energy_and_motion": "S 58%, Mg 42%"}, {"frequency_cm-1": 280, "symmetry": "A1", "area_percent_of_strongest": "<1", "kinetic_energy_and_motion": "S 76%, Mg 24%"}, {"frequency_cm-1": 329, "symmetry": "A1", "area_percent_of_strongest": 100, "kinetic_energy_and_motion": "Mg 57%, S 43%; stretches Mg–S"}, {"frequency_cm-1": 333, "symmetry": "E", "area_percent_of_strongest": 21, "kinetic_energy_and_motion": "Mg 55%, S 45%; stretches Mg–S"}, {"frequency_cm-1": 334, "symmetry": "E", "area_percent_of_strongest": 64, "kinetic_energy_and_motion": "Mg 56%, S 44%; stretches Mg–S"}, {"frequency_cm-1": 335, "symmetry": "E", "area_percent_of_strongest": 25, "kinetic_energy_and_motion": "Mg 56%, S 44%; stretches Mg–S"}, {"frequency_cm-1": 337, "symmetry": "A1", "area_percent_of_strongest": "<1", "kinetic_energy_and_motion": "Mg 76%, S 24%; stretches Mg–S"}, {"frequency_cm-1": 338, "symmetry": "E", "area_percent_of_strongest": 58, "kinetic_energy_and_motion": "Mg 57%, S 43%; stretches Mg–S"}, {"frequency_cm-1": 400, "symmetry": "A1", "area_percent_of_strongest": "<1", "kinetic_energy_and_motion": "Mg 58%, S 42%; stretches Mg–S"}, {"frequency_cm-1": 400, "symmetry": "A1", "area_percent_of_strongest": "<1", "kinetic_energy_and_motion": "Mg 59%, S 41%; stretches Mg–S"}], "optical_modes_by_where_symmetry_allows_them": {"Raman and infrared": "7A1 + 7E"}, "mean_electronic_permittivity": 3.76}, "measured": ["Measured on MgS (rock-salt, Fm-3m): electronic permittivity 5.11.", "Measured on MgS (rock salt, Fm-3m): electronic permittivity 5.1."], "ground_state": {"method": "r²SCAN", "program": "dft", "energy_above_hull_meV_per_atom": 27, "magnetic_order": "none"}, "notes_on_the_results": {"notes": ["In the vibration at 329 cm⁻¹, with the largest move of an atom taken as 0.1 Å, the first-order changes of length include −0.06 to +0.18 Å for Mg–S (2.45 to 2.46 Å long).", "For the three strongest lines, the sites with at least 15% of the kinetic energy are: Mg1 (16%) in the A1 line at 329 cm⁻¹; Mg4 (43%) and S4 (32%) in the E line at 334 cm⁻¹; Mg1 (27%), Mg3 (23%), S2 (21%) and S1 (17%) in the E line at 338 cm⁻¹. An element's sites are numbered in the structure's order.", "Polar modes are given at their transverse frequencies, with only the Raman area that is scattered within about 15 cm⁻¹ of those. Their longitudinal and oblique waves scatter at other frequencies, up to 434 cm⁻¹, and are left out of the lines, the total and the shares.", "The remaining notes are on the crystal's structure and ground state.", "The crystal lies 27 meV per atom above another structure of this formula, a measured one (COD 9008672) in space group Fm-3m."]}, "run_times": {"this_property": ["r²SCAN DFPT Γ-point phonons, permittivity and Born charges with their ground state (8 atoms, 64 k-points, further k-points of its own for the field's response): 19 s on 16 vCPUs (AMD EPYC).", "r²SCAN DFPT Raman tensors and χ⁽²⁾ with their ground state (8 atoms, 16 k-points, 128-point k-mesh for the density and further k-points of its own for the field's response): 47 s on 16 vCPUs (AMD EPYC).", "Together these used 18 vCPU-minutes."]}}